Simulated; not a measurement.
{"material": "amorphous SiO₂/largely crystalline HfO₂ with an oxide layer of 50% Li and 50% Ti", "family": "dipole layers between amorphous silica and largely crystalline hafnia", "design": {"dopant": "Li", "codopant": "Ti", "share": 50}, "added_cations_1e14_per_cm2": {"Li": 3.63, "Ti": 3.63}, "method": "Learned potentials made this structure. NEP89 quenched the two films, and PET-MAD relaxed them, and then, with every mass set to 25 u, melted the middle of the stack at 5000 K, held it at 3200 K for 4.5 ps, cooled it to 1400 K in 9 ps and then to 100 K, and relaxed it. r²SCAN at 500 eV (PAW, Γ point, dipole correction) then relaxed it for up to 12 steps, towards 0.12 eV/Å. Atoms tagged 0 stayed where the potentials put them, and those tagged 2 moved as one body. The undoped stacks' and crystalline oxides' values were calculated beforehand in the DFT code, with the same PAW files. A threshold shift is the vacuum step of a blank, which is the same stack with a layer of HfO₂, less this stack's.", "check_against_measurements": "This method missed its check: for six elements, differences between mean shifts were 0.32 V off, where 0.25 was allowed and predicting no change gives 0.44. That supports a large change's direction, and not its size. The other quantities are unchecked. No measured shift was compared for Li. Measured with Ti alone, in other stacks: about +0.25 V for 1 nm of its oxide (Maeng et al., Applied Physics Letters 96, 082905, 2010).", "limits": "There is no silicon channel, gate metal or fixed charge, and the layer was put at the interface by hand. The potentials have no explicit long-range electrostatics. PET-MAD's energies favour large dipoles more than r²SCAN's do, so it probably exaggerates differences between layers. The slab's free faces can set its gap. The melt's height is fixed by an assumed volume for each oxide, which the added thickness mostly repeats.", "note": "This is one small glass. Its step scatters from glass to glass by 0.6 to 1.2 V, depending on the layer, so only the mean of many is a prediction. A state's shares are as the DFT code divides it among the atoms, and another division would give other shares.", "zero_of_the_shifts": "The blank only adds HfO₂ to HfO₂, which should shift nothing, yet its vacuum step lies 0.26 ± 0.05 V from that of the stack with no layer, for an unknown cause. So the zero of these shifts is unsure by about that much, and those from the blank were mostly more negative than the measured ones.", "threshold_shift_of_all_cells_V": {"mean": -0.652, "standard_error": 0.075, "cells": 128, "mean_from_the_stack_with_no_layer": -0.387}, "r2SCAN": {"vacuum_step_hafnia_less_silica_eV": -1.703, "slab_gap_eV": 2.72, "highest_filled_state_shares": {"Si": 0.05, "O": 0.93, "Hf": 0.0, "Li": 0.02, "Ti": 0.01}, "lowest_empty_state_shares": {"Si": 0.0, "O": 0.2, "Hf": 0.06, "Li": 0.0, "Ti": 0.75}, "threshold_shift_V": -0.138, "largest_force_left_eV_per_angstrom": 0.083, "dopants": {"Li": {"effective_coordination_number": 3.37, "oxygen_bond_angstrom": 1.995, "share_of_its_oxygens_on_Si": 0.6, "share_of_its_oxygens_on_Hf": 0.47}, "Ti": {"effective_coordination_number": 4.49, "oxygen_bond_angstrom": 1.87, "share_of_its_oxygens_on_Si": 0.5, "share_of_its_oxygens_on_Hf": 0.44}}, "Si_O_Si_bridges": 39, "oxygens_on_one_Si": 18, "O_O_bonds": 0}, "structure_from_the_learned_potentials": {"cell_angstrom": [10.5, 10.5, 28.0], "elements": "Si O O O O Si Si O O O Si O Si O O Si Si O Si Si O O O O O O O Si O O Si O O O O O O O Si O Si Si O O Si O Si O O O O Si O O O O Si O O O Si O O Si O O Si O O Si Si Si O O O O Hf O O Hf Hf O O O O O Hf O O O O O Hf O O O Hf O O O O O O Hf O O Hf Hf Hf O O O O O Hf O O Hf Hf Hf O O Hf O O Hf O O O O Hf Hf O O Hf O Hf O Hf Hf O Hf Hf O O O O Li Ti O Li O O O Ti O O Li Ti Ti Li O", "tags": "111110100100100011010101010011010011110010011010100100100001111001011011112111211211121112121122212211112122121221111112222221212122112222122222111111111111111111", "positions_angstrom": [[4.997, 1.043, 15.257], [8.163, 8.274, 9.965], [2.486, 9.82, 11.951], [0.373, 0.863, 11.903], [10.371, 2.857, 13.477], [1.683, 9.349, 5.843], [9.077, 7.026, 9.489], [3.358, 4.165, 8.438], [4.925, 0.256, 5.6], [7.854, 1.526, 10.975], [9.61, 0.079, 6.027], [5.833, 0.377, 8.067], [4.83, 2.463, 10.611], [0.012, 7.313, 8.719], [5.95, 8.423, 5.271], [5.747, 9.278, 8.337], [7.642, 2.564, 9.785], [6.743, 7.377, 12.142], [7.364, 8.308, 6.115], [7.859, 5.092, 11.284], [2.105, 6.207, 7.686], [1.862, 4.395, 12.795], [8.967, 1.576, 5.849], [7.158, 9.756, 11.994], [4.511, 8.769, 7.392], [5.681, 8.958, 9.953], [7.072, 8.589, 7.698], [4.584, 9.181, 5.797], [8.63, 1.041, 13.51], [4.346, 3.9, 11.163], [1.116, 0.447, 8.148], [6.043, 2.78, 9.576], [8.209, 4.13, 6.539], [3.106, 8.949, 5.12], [6.299, 0.996, 14.312], [3.777, 6.171, 11.994], [8.348, 3.908, 10.312], [5.246, 1.365, 11.712], [8.014, 2.541, 6.771], [8.266, 6.064, 8.439], [10.203, 1.257, 13.298], [0.682, 6.831, 7.314], [0.907, 7.991, 6.236], [1.342, 6.862, 12.843], [6.947, 8.51, 11.007], [1.533, 2.036, 8.133], [0.878, 3.966, 14.002], [8.243, 2.182, 8.343], [1.769, 5.512, 10.381], [2.145, 10.183, 7.154], [6.48, 2.259, 6.363], [0.99, 10.015, 11.193], [10.131, 0.107, 7.584], [10.202, 5.732, 6.658], [4.496, 2.555, 15.432], [7.892, 6.78, 5.946], [8.597, 5.654, 6.89], [3.987, 2.076, 7.173], [8.492, 9.428, 5.707], [1.69, 3.542, 15.293], [4.741, 5.456, 10.86], [4.115, 6.148, 9.515], [6.349, 5.454, 10.759], [5.31, 1.259, 6.804], [0.48, 10.253, 5.149], [3.579, 1.862, 9.751], [3.064, 2.584, 8.371], [1.326, 10.409, 9.64], [0.421, 0.446, 14.527], [2.675, 5.5, 9.006], [10.482, 10.007, 15.78], [2.194, 5.765, 11.989], [4.664, 2.916, 18.276], [3.777, 10.43, 19.227], [1.95, 9.315, 21.067], [4.848, 6.269, 14.445], [4.018, 7.002, 16.223], [7.862, 4.694, 12.86], [8.948, 9.315, 21.065], [2.003, 9.565, 18.431], [1.946, 6.123, 18.569], [3.7, 8.989, 22.879], [10.154, 8.513, 15.175], [9.106, 5.908, 17.119], [0.308, 0.223, 19.225], [1.945, 1.342, 20.865], [0.936, 7.07, 14.884], [0.104, 5.395, 19.283], [3.754, 5.459, 19.323], [5.449, 4.063, 21.065], [5.521, 6.836, 17.762], [8.95, 4.067, 21.069], [5.411, 4.812, 18.279], [7.936, 8.084, 17.933], [3.698, 1.296, 22.82], [0.198, 6.548, 22.83], [3.7, 10.428, 21.349], [3.705, 0.244, 14.647], [7.199, 6.547, 22.825], [1.95, 4.066, 21.064], [7.659, 6.826, 14.828], [7.15, 10.49, 19.248], [0.61, 7.938, 18.743], [5.48, 1.1, 18.593], [0.202, 3.737, 22.878], [3.152, 7.897, 18.098], [5.448, 7.842, 22.455], [0.198, 10.43, 21.35], [8.316, 4.918, 14.771], [7.198, 3.737, 22.88], [7.367, 2.257, 18.153], [0.198, 8.99, 22.878], [8.946, 1.343, 20.868], [2.731, 8.058, 14.854], [3.086, 3.196, 16.621], [1.924, 4.043, 18.189], [9.912, 2.651, 18.488], [8.841, 0.854, 18.543], [8.484, 3.978, 17.741], [8.948, 7.843, 22.456], [8.95, 6.594, 20.871], [3.7, 6.546, 22.827], [5.448, 2.591, 22.455], [5.446, 1.342, 20.869], [0.198, 1.296, 22.822], [1.309, 2.39, 19.059], [7.197, 8.988, 22.88], [6.85, 4.98, 16.597], [5.446, 6.59, 20.872], [8.662, 3.302, 15.858], [8.949, 2.591, 22.454], [1.948, 7.844, 22.459], [7.295, 5.014, 19.184], [4.01, 5.043, 16.737], [0.199, 5.182, 21.356], [5.45, 9.313, 21.063], [3.7, 5.18, 21.354], [7.2, 1.296, 22.826], [9.37, 7.017, 18.816], [7.199, 5.179, 21.353], [1.948, 6.594, 20.874], [1.949, 2.592, 22.451], [7.2, 10.43, 21.352], [3.699, 3.738, 22.879], [2.263, 1.53, 17.66], [5.787, 8.176, 15.744], [1.312, 9.754, 16.657], [4.256, 10.194, 11.084], [5.976, 7.486, 13.924], [4.821, 8.815, 13.131], [7.998, 1.422, 15.296], [5.366, 0.475, 16.752], [0.045, 8.791, 11.318], [10.366, 5.267, 14.435], [7.088, 7.058, 16.705], [9.272, 0.192, 16.668], [9.076, 6.183, 10.927], [4.901, 7.764, 19.298], [3.25, 9.377, 13.599], [7.026, 0.912, 12.502], [10.158, 7.306, 12.05], [1.785, 6.362, 16.522]]}, "structure_after_r2SCAN": {"cell_angstrom": [10.5, 10.5, 28.0], "elements": "Si O O O O Si Si O O O Si O Si O O Si Si O Si Si O O O O O O O Si O O Si O O O O O O O Si O Si Si O O Si O Si O O O O Si O O O O Si O O O Si O O Si O O Si O O Si Si Si O O O O Hf O O Hf Hf O O O O O Hf O O O O O Hf O O O Hf O O O O O O Hf O O Hf Hf Hf O O O O O Hf O O Hf Hf Hf O O Hf O O Hf O O O O Hf Hf O O Hf O Hf O Hf Hf O Hf Hf O O O O Li Ti O Li O O O Ti O O Li Ti Ti Li O", "tags": "111110100100100011010101010011010011110010011010100100100001111001011011112111211211121112121122212211112122121221111112222221212122112222122222111111111111111111", "positions_angstrom": [[5.112, 1.47, 15.11], [8.269, 8.361, 9.953], [2.53, 10.188, 11.89], [0.479, 1.316, 11.695], [10.415, 3.239, 13.35], [1.683, 9.349, 5.843], [9.066, 7.044, 9.45], [3.358, 4.165, 8.438], [4.925, 0.256, 5.6], [7.858, 1.403, 10.818], [9.61, 0.079, 6.027], [5.833, 0.377, 8.067], [4.86, 2.54, 10.596], [0.012, 7.313, 8.719], [5.95, 8.423, 5.271], [5.747, 9.278, 8.337], [7.654, 2.58, 9.77], [6.7, 7.436, 11.999], [7.364, 8.308, 6.115], [7.899, 5.142, 11.254], [2.105, 6.207, 7.686], [2.036, 4.659, 12.857], [8.967, 1.576, 5.849], [7.312, 9.754, 12.106], [4.511, 8.769, 7.392], [5.756, 9.049, 9.962], [7.072, 8.589, 7.698], [4.584, 9.181, 5.797], [8.728, 1.373, 13.326], [4.396, 3.986, 11.142], [1.116, 0.447, 8.148], [6.069, 2.855, 9.556], [8.209, 4.13, 6.539], [3.106, 8.949, 5.12], [6.436, 1.32, 14.214], [3.919, 6.319, 11.888], [8.396, 3.864, 10.407], [5.32, 1.448, 11.687], [8.014, 2.541, 6.771], [8.266, 6.064, 8.439], [10.291, 1.645, 13.104], [0.682, 6.831, 7.314], [0.907, 7.991, 6.236], [1.495, 7.124, 12.692], [7.039, 8.629, 10.98], [1.533, 2.036, 8.133], [0.924, 4.302, 13.969], [8.243, 2.182, 8.343], [1.814, 5.606, 10.391], [2.145, 10.183, 7.154], [6.48, 2.259, 6.363], [0.998, 10.321, 11.23], [10.131, 0.107, 7.584], [10.202, 5.732, 6.658], [4.635, 3.0, 15.229], [7.892, 6.78, 5.946], [8.597, 5.654, 6.89], [3.987, 2.076, 7.173], [8.492, 9.428, 5.707], [1.67, 3.835, 15.286], [4.822, 5.525, 10.769], [4.15, 6.161, 9.421], [6.427, 5.491, 10.636], [5.31, 1.259, 6.804], [0.48, 10.253, 5.149], [3.608, 1.903, 9.761], [3.064, 2.584, 8.371], [1.288, 10.372, 9.623], [0.539, 0.823, 14.309], [2.675, 5.5, 9.006], [10.594, 10.426, 15.589], [2.336, 5.958, 11.948], [4.81, 3.378, 18.086], [3.923, 10.864, 19.04], [2.085, 9.767, 20.859], [4.899, 6.671, 14.293], [4.125, 7.452, 16.04], [7.858, 4.875, 12.847], [9.083, 9.767, 20.858], [2.131, 10.013, 18.23], [2.069, 6.547, 18.351], [3.835, 9.44, 22.672], [10.25, 8.909, 15.078], [9.196, 6.352, 16.9], [0.429, 0.655, 19.025], [2.08, 1.794, 20.658], [1.01, 7.468, 14.697], [0.197, 5.818, 19.051], [3.885, 5.928, 19.127], [5.584, 4.515, 20.858], [5.644, 7.296, 17.574], [9.085, 4.518, 20.861], [5.552, 5.282, 18.082], [8.071, 8.547, 17.715], [3.834, 1.748, 22.612], [0.333, 7.0, 22.622], [3.836, 10.879, 21.141], [3.816, 0.67, 14.536], [7.334, 6.998, 22.617], [2.085, 4.518, 20.856], [7.735, 7.241, 14.643], [7.291, 10.938, 19.049], [0.721, 8.38, 18.537], [5.62, 1.57, 18.425], [0.337, 4.189, 22.671], [3.256, 8.34, 17.881], [5.584, 8.294, 22.248], [0.333, 10.881, 21.142], [8.38, 5.316, 14.689], [7.333, 4.189, 22.673], [7.507, 2.73, 18.02], [0.333, 9.442, 22.671], [9.082, 1.795, 20.661], [2.79, 8.478, 14.705], [3.235, 3.627, 16.451], [2.078, 4.473, 18.032], [10.068, 3.075, 18.293], [8.976, 1.297, 18.337], [8.664, 4.42, 17.625], [9.083, 8.295, 22.248], [9.085, 7.046, 20.664], [3.835, 6.998, 22.62], [5.583, 3.043, 22.247], [5.582, 1.794, 20.661], [0.334, 1.748, 22.614], [1.459, 2.828, 18.869], [7.332, 9.44, 22.672], [6.951, 5.418, 16.423], [5.582, 7.042, 20.664], [8.787, 3.711, 15.762], [9.084, 3.043, 22.247], [2.083, 8.296, 22.252], [7.441, 5.501, 18.997], [4.106, 5.493, 16.57], [0.334, 5.633, 21.149], [5.585, 9.765, 20.856], [3.835, 5.632, 21.146], [7.335, 1.747, 22.618], [9.486, 7.463, 18.595], [7.335, 5.63, 21.146], [2.083, 7.046, 20.667], [2.084, 3.043, 22.244], [7.335, 10.881, 21.144], [3.834, 4.189, 22.672], [2.439, 1.955, 17.509], [5.848, 8.618, 15.538], [1.43, 10.231, 16.471], [4.343, 10.278, 11.05], [6.033, 7.859, 13.732], [4.848, 9.17, 12.927], [8.147, 1.857, 15.114], [5.466, 0.924, 16.61], [0.004, 9.218, 11.7], [10.443, 5.641, 14.312], [7.196, 7.526, 16.5], [9.396, 0.646, 16.464], [9.121, 6.226, 10.888], [5.004, 8.241, 19.082], [3.326, 9.804, 13.506], [7.114, 0.985, 12.435], [10.333, 7.504, 11.838], [1.851, 6.755, 16.325]]}, "run_times": ["melt and quench of 2 cells with the learned potential PET-MAD, 64 runs (162 atoms): 2,114 to 5,623 s each on 4 vCPUs (AMD EPYC, Intel Xeon).", "r²SCAN relaxation, 128 runs (162 atoms): 72 to 1,006 s each on 16 vCPUs (AMD EPYC, Intel Xeon).", "HSE06 single point, 4 runs (162 atoms): 407 to 1,090 s each on 16 vCPUs (AMD EPYC, Intel Xeon)."]}